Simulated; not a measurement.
{"formula": "Sc3CBr3", "space_group": "P2_1/m", "property": "relaxed structure and formation energy", "method": {"name": "r²SCAN", "program": "dft", "known_error": "On oxides and halides in our tests, it missed measured formation enthalpies by 0.07 eV per atom and volumes by 1% on average. Its competing phases and elements may have used any of our builds. Put on one zero, their energies agreed within 0.13 meV per atom in nine of ten, but about one magnetic run in fifty ended in another state."}, "notes": ["A learned potential took the relaxation's first steps, and DFT finished it. No distortion of lower symmetry was looked for, except any that an order of spins or orbitals brings, so the crystal may be unstable against one.", "The hull is built from a list of measured and predicted phases of these elements, in the same method. Most of those were relaxed by a learned potential and then loosely by DFT, which in a few left the potential's cell as it was.", "In our tests the cohesive energies of 22 transition metals missed by 0.4 eV per atom on average, and a compound carries its elements' errors in proportion.", "A label such as Sc1 counts that element's sites, in the structure's order."], "caution": "Some of these results are doubtful; see the notes after them.", "structure": {"cell": {"a": 7.753, "b": 3.576, "c": 10.726, "beta": 91.96}, "sites": [["Sc", "2e", 0.082, 0.25, 0.4002], ["Sc", "2e", 0.1169, 0.25, 0.8177], ["Sc", "2e", 0.7001, 0.25, 0.3823], ["C", "2e", 0.1195, 0.25, 0.6153], ["Br", "2e", 0.1317, 0.25, 0.1302], ["Br", "2e", 0.6181, 0.25, 0.6274], ["Br", "2e", 0.6297, 0.25, 0.1307]], "relaxed_in": "r²SCAN", "before_relaxation": {"source": "a guess, made by putting other elements into another crystal's structure, and relaxing or resizing it with learned potentials", "space_group": "P2_1/m", "cell": {"a": 7.705, "b": 3.565, "c": 10.741, "beta": 91.78}, "sites": [["Sc", "2e", 0.0828, 0.25, 0.3985], ["Sc", "2e", 0.1181, 0.25, 0.8193], ["Sc", "2e", 0.6954, 0.25, 0.381], ["C", "2e", 0.1196, 0.25, 0.6146], ["Br", "2e", 0.1317, 0.25, 0.1295], ["Br", "2e", 0.6202, 0.25, 0.6276], ["Br", "2e", 0.6275, 0.25, 0.1307]]}}, "values": {"formation_energy_eV_per_atom": -1.499, "energy_above_hull_meV_per_atom": 3, "cohesive_energy_eV_per_atom": 4.88, "band_gap_eV": 0.0, "states_at_fermi_level_per_eV_per_atom": 0.28, "unenhanced_sommerfeld_coefficient_mJ_per_K2_per_mol_of_atoms": 0.65, "density_g_per_cm3": 4.32, "volume_Å3_per_atom": 21.23, "magnetic_order": "none", "dimensions_of_bonding": 3, "is_polar": false, "nearest_neighbours_Å": {"Sc–C": 2.17, "Sc–Br": 2.7}, "neighbours": {"Sc1": "3 C (1 at 2.32 and 2 at 2.38 Å), 3 Br (1 at 2.93 and 2 at 2.96 Å) and 7 Sc at 2.96 to 3.35 Å [ScC₃Br₃ octahedron, angles 74 to 98°]", "Sc2": "1 C at 2.17 Å, 5 Br (4 at 2.70 and 1 at 3.35 Å) and 4 Sc (2 at 3.16 and 2 at 3.28 Å) [ScCBr₅ octahedron, uneven bonds, angles 78 to 104°]", "Sc3": "2 C at 2.27 Å (104° apart), 4 Br (2 at 2.73 and 2 at 3.05 Å) and 5 Sc (1 at 2.96, 2 at 3.16 and 2 at 3.35 Å) [ScC₂Br₄ octahedron, uneven bonds, angles 72 to 104°]", "C": "6 Sc at 2.17 to 2.38 Å", "Br1": "4 Sc (2 at 2.70, 1 at 2.93 and 1 at 3.35 Å)", "Br2": "5 Sc (1 at 2.73, 2 at 2.96 and 2 at 3.05 Å)", "Br3": "3 Sc (2 at 2.70 and 1 at 2.73 Å)"}, "lowest_mixture_of_other_formulas": [{"formula": "Sc6C2Br7", "space_group": "C2/m", "share_of_atoms": 0.857, "formation_energy_eV_per_atom": -1.593, "structure_is_by_analogy": true}, {"formula": "Sc2CBr", "space_group": "P6_3/mmc", "share_of_atoms": 0.114, "formation_energy_eV_per_atom": -1.193, "structure_is_by_analogy": true}, {"formula": "Sc", "share_of_atoms": 0.029}], "energy_above_that_mixture_meV_per_atom": 3}, "notes_on_the_results": {"notes": ["The states at the Fermi level are averaged over about 0.1 eV. Its bands overlap so little that this average may be what gives it most of them, so they and the Sommerfeld coefficient are only rough.", "Through its 3 C and 3 Br, Sc1 shares edges with 10 Sc, and corners with 6 Sc (Sc–C/Br–Sc 171 to 175°). Through its 1 C and 5 Br, Sc2 shares edges with 8 Sc, and corners with 2 Sc (Sc–C/Br–Sc 171 to 172°). Through its 2 C and 4 Br, Sc3 shares edges with 10 Sc, and corners with 4 Sc (Sc–C/Br–Sc 172 to 175°).", "The strongest bonds, judged by their lengths, form a three-dimensional network, which would be layers without the Sc–Br bonds of 3.35 Å or more.", "The formation energy is relative to hcp Sc (ferromagnetic in r²SCAN, unlike the real metal; the moments lower that metal by about 40 meV per Sc atom), graphite and solid Br₂.", "Learned potentials relaxed some other structures of this formula and put them higher, and DFT didn't calculate them, so one may still be lower. The nearest is in space group R-3, and is estimated to lie about 30 meV per atom higher.", "The relaxed crystal is itself among the listed phases, one built by analogy with a form of Sc₃CI₃.", "No lower state came from starting with parallel spins.", "It has no gap, as the valence and conduction bands overlap, by at least 0.09 eV."]}, "run_times": {"relaxation_and_ground_state": ["The learned potential PET-MAD, first guess at the structure, which DFT may not use (14 atoms): 15 s on 4 vCPUs (AMD EPYC).", "r²SCAN single point, 2 runs (14 atoms): 24 s (120 k-points, light settings) and 37 s (30 k-points, spin-polarised) on 4 vCPUs (Intel Xeon).", "r²SCAN single point, 3 runs (14 atoms): from 8 s to 20 s (both of those: 120 k-points, spin-polarised, light settings) on 16 vCPUs (Intel Xeon), summing to 41 s.", "r²SCAN relaxation, 2 runs (14 atoms, 140 k-points): 26 s (3 steps) and 28 s (6 steps) on 16 vCPUs (Intel Xeon).", "r²SCAN single point with band energies, 3 runs (14 atoms, 144 k-points): from 12 s (bands at 46 k-points) to 32 s (bands at 214 k-points) on 16 vCPUs (Intel Xeon), summing to 61 s.", "Together these used 47 vCPU-minutes."]}}